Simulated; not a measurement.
{"property": "XPS core-level shifts at a defect", "host": "α-quartz SiO₂", "formula": "SiO2", "space_group": "P3_221", "defect": "P on a site of Si next to Sn on a site of Si", "symbol": "P_Si–Sn_Si(+1)", "charge": 1, "series": ["Core-level shifts of Sn in α-quartz SiO₂", "Core-level shifts of P in α-quartz SiO₂", "Core-level shifts of the host's atoms around a guest on a site of Si next to Sn on a site of Si in α-quartz SiO₂"], "method": "Every value is calculated by DFT, and not measured, in the plane-wave PAW program VASP 6.6.1. The cell has 144 sites, on a lattice from r²SCAN in our DFT code, with one mean-value k-point, a cutoff of 410 eV and the PAW files O, P_GW, Si_GW and Sn_d. The start is the lowest state of this charge in an earlier search of many sites, shapes and spins, in r²SCAN and HSE06. Its relaxation is in the meta-GGA r²SCAN, as a closed shell. That state's bonds, charges and core levels are used to choose at most three atoms, within 5.5 Å of the defect. On that structure, r²SCAN, the screened hybrid HSE06 and the GGA PBEsol give each one's binding energy as the difference of two total energies (ΔSCF), without and with a whole core hole. Its electron leaves the cell, the valence electrons relax, and the atoms and the other core electrons are held. The hole has no spin, and there is no spin–orbit coupling. Such an energy holds a constant of the PAW file, so only its shift is given, from a reference in the same supercell. Our own code aligns each cell with the perfect one by its far atoms' core levels, and takes out the potential of a charged defect's images, as Kumagai and Oba's point charges (Phys. Rev. B 89, 195205) in the crystal's calculated static permittivity. Bader charges are from critic2, with the smooth valence density summed in the whole density's basins, so they can differ from all-electron ones. The warm-ups start from neutral atoms' density, which in a charged cell draws a harmless warning from VASP's mixer (BRMIX).", "definitions": "A positive shift is to a higher binding energy. It's that between two peaks of one sample, with one Fermi level, in the limit of few defects. A defect that moves the Fermi level also moves all the peaks together, which isn't counted. A charged defect's own potential is counted, with no screening by free carriers or by a nearby defect of the other sign. The initial-state part is from the Kohn–Sham core level in the ground state, and the screening part is the rest, which is negative where the electrons screen the hole better than at the reference. The final state is the one that an SCF with a closed shell reached, and there are no satellites, widths or intensities. Few atoms lie beside a dilute defect, so a shift doesn't show that its peak could be seen. A small v is a vacancy.", "lab_check": "This method missed its lab check, whose mark was a mean miss of 25%. On 36 shifts of a host's atom with one or two known bonds changed, r²SCAN's mean miss was 0.63 eV, or 56% of the measured shifts' mean size (59% in HSE06 and 52% in PBEsol). Of the 34 that were measured at 0.3 eV or more, it gave 33 the right sign and 1 almost no shift, but it gave the smaller shift of Si–H in silicon the wrong sign. All are lines of O, C, Si, Ge or As, so no metal's line was checked, and none was measured at a lone defect in a bulk crystal. They are of the same bond at a surface, at an interface or in a film, where its strain, screening and charge differ. Our shift was too large in 13 of the 14 where our defect was charged (mostly O–H), and too small in 15 of the 22 where it was neutral. On 6 shifts between two forms of a guest, mostly in heavily doped or implanted samples, r²SCAN's mean miss was 2.55 eV (89%), with every sign right. Most of that miss is from two shifts in SiO₂ between forms of opposite charge, which it made about 2.5 times too large.", "known_error": "In our tests in r²SCAN, a cell about twice as large moved 35 shifts at 16 charged defects by a mean 0.02 eV (1.5% of their mean size) and at most 0.08, and 12 shifts at 6 neutral ones by a mean 0.04 eV (6%) and at most 0.15, at a deep defect in silicon. A cutoff of 600 eV with harder PAW files for the light elements moved 20 shifts by a mean 0.01 eV (0.7%). Like atoms' core levels in the perfect cells differ by up to 0.04 eV, and mostly by under 0.01, so a shift of under 0.1 eV means little. Searching 61 defects again, with three times the random moves, found a lower state at 7 of their 183 stable charges (4%).", "notes": ["In our tests on a few gas molecules, the frozen core of this PAW file for P made P 2p shifts about 8% larger than all-electron ΔSCF's in PySCF."], "lines": [{"line": "Sn 3d", "atom": "Sn1", "which": "the defect's own Sn", "neighbours_in_r²SCAN": "4 O at 1.90 to 1.98 Å", "Bader_charge_in_r²SCAN_e": 2.54, "against": "the line of Sn_Si(0) in the same crystal", "shift_eV": {"r²SCAN": 1.24, "HSE06": 1.26, "PBEsol": 1.2}, "agreement_between_methods": "The three methods agree on the sign. They span 0.06 eV, or 5% of their mean size.", "parts_in_r²SCAN_eV": {"initial_state": 1.26, "screening": -0.02}, "alignment_and_images_included_in_r²SCAN_eV": 0.71, "reference_sites_in_r²SCAN": [{"neighbours": "4 O at 1.91 to 1.92 Å", "Bader_charge_e": 2.53}]}, {"line": "P 2p", "atom": "P2", "which": "the defect's own P", "neighbours_in_r²SCAN": "4 O at 1.52 to 1.54 Å", "Bader_charge_in_r²SCAN_e": 3.81, "against": "the line of P_Si(+1) in the same crystal", "shift_eV": {"r²SCAN": -0.35, "HSE06": -0.35, "PBEsol": -0.34}, "agreement_between_methods": "The three methods agree on the sign. They span 0.01 eV, or 3% of their mean size.", "parts_in_r²SCAN_eV": {"initial_state": -0.29, "screening": -0.06}, "alignment_and_images_included_in_r²SCAN_eV": 0.06, "reference_sites_in_r²SCAN": [{"neighbours": "4 O at 1.53 Å", "Bader_charge_e": 3.82}]}, {"line": "O 1s", "atom": "O3", "which": "the O whose bonds the defect changes most, or one of several such, which is on or near a site of its own, 1.5 Å from the nearest part of the defect", "neighbours_in_r²SCAN": "1 P at 1.52 Å and 1 Sn at 1.98 Å", "Bader_charge_in_r²SCAN_e": -1.45, "against": "the line of O in the perfect crystal", "shift_eV": {"r²SCAN": 1.82, "HSE06": 1.87, "PBEsol": 1.75}, "agreement_between_methods": "The three methods agree on the sign. They span 0.12 eV, or 7% of their mean size.", "parts_in_r²SCAN_eV": {"initial_state": 2.21, "screening": -0.39}, "alignment_and_images_included_in_r²SCAN_eV": 0.8, "reference_sites_in_r²SCAN": [{"neighbours": "2 Si at 1.61 to 1.62 Å", "Bader_charge_e": -1.62}]}], "structure_in_r²SCAN": {"shape": "One Sn lies on a 4-fold site of Si, with 4 O at 1.90 to 1.98 Å. One P lies on a 4-fold site of Si, with 4 O at 1.52 to 1.54 Å. Those two atoms are 3.28 Å apart.", "largest_force_eV_per_Å": 0.02, "nearest_and_most_shifted_atoms": {"columns": "atom, x, y and z (Å from the defect's middle), Bader charge (e), and initial-state shift (eV; O 1s, P 2p, Si 2p and Sn 3d) from its own site in the perfect crystal, or for one of the defect's own atoms from its reference", "rows": ["Sn1 0.811 -1.060 0.950 +2.54 +1.26", "P2 -0.811 1.060 -0.950 +3.81 -0.29", "O3 0.125 0.622 0.169 -1.45 +2.21", "O4 -1.653 -0.101 -1.491 -1.58 +2.36", "O5 -1.744 2.133 -0.368 -1.57 +2.31", "O6 0.017 1.609 -2.122 -1.57 +2.30", "O7 2.534 -0.586 1.601 -1.40 +0.99", "O8 -0.324 -1.664 2.355 -1.41 +0.93", "O9 0.707 -2.250 -0.541 -1.41 +1.01", "Si10 -1.752 3.232 0.912 +3.23 +1.28", "Si11 0.663 3.029 -2.706 +3.23 +1.16", "Si12 -1.735 -1.273 -2.698 +3.24 +1.28", "Si13 3.351 -1.305 2.813 +3.22 +0.56", "Si14 1.746 -3.415 -0.984 +3.22 +0.54", "Si15 -1.837 -1.331 2.812 +3.22 +0.54", "O16 2.594 -2.654 3.286 -1.62 +0.74"]}, "references": {"P_Si(+1)": "One P lies on a 4-fold site of Si, with 4 O at 1.53 Å.", "Sn_Si(0)": "One Sn lies on a 4-fold site of Si, with 4 O at 1.91 to 1.92 Å."}, "primitive_cell_Å": ["4.9192 0.0000 0.0000", "-2.4596 4.2602 0.0000", "0.0000 0.0000 5.4160"], "supercell_matrix": [[-2, 1, 0], [-2, -3, 0], [2, 1, 2]], "nearest_image_Å": 13}, "run_times": ["r²SCAN relaxation in VASP, with core levels and a triplet's single point (144 atoms): 1,035 s on 16 vCPUs (AMD EPYC).", "r²SCAN relaxation of the perfect cell in VASP, with core levels and Bader charges (144 atoms): 271 s on 16 vCPUs (Intel Xeon).", "r²SCAN relaxation in VASP, with core levels, a triplet's single point and Bader charges, 2 runs (144 atoms): 1,030 to 1,082 s each on 16 vCPUs (AMD EPYC).", "r²SCAN single point in VASP, and its Bader charges in critic2, 4 runs (144 atoms): 184 to 197 s each on 16 vCPUs (AMD EPYC, Intel Xeon).", "r²SCAN single points without a core hole and with each, in VASP, from a semilocal warm-up, 4 runs (144 atoms): 248 to 567 s each on 16 vCPUs (AMD EPYC).", "HSE06 single point without a core hole, in VASP, from a semilocal warm-up, 4 runs (144 atoms): 470 to 752 s each on 16 vCPUs (AMD EPYC, Intel Xeon).", "HSE06 single point with a core hole, in VASP, from a semilocal warm-up, 6 runs (144 atoms): 602 to 1,044 s each on 16 vCPUs (AMD EPYC).", "PBEsol single points without a core hole and with each, in VASP, from a semilocal warm-up, 4 runs (144 atoms): 157 to 248 s each on 16 vCPUs (AMD EPYC).", "PBEsol single point without a core hole, in VASP, from a semilocal warm-up (144 atoms): 74 s on 16 vCPUs (Intel Xeon)."]}